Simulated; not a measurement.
{"series": "Binding of L, with a charge of −1, to give In(III) with 4 × L, at a net charge of −1", "what_changes": "the ligand L", "about": "These values are gathered from the members' own records, and the series may have further members that aren't given here. A pair of members is compared in the methods that have both. The methods disagree on it if two put it in opposite orders, each by more than any stated margin, and it's otherwise too close to tell if one is within that margin. Signs are counted likewise. A percentage is null where the mean size is within the margin. Agreement between methods doesn't show that they're right.", "quantities": [{"quantity": "log₁₀ K of binding, with 12 outer waters", "methods_and_checks": ["Single points in def2-TZVPD and SMD water, with any CCSD(T) in a local approximation (DLPNO) and near its basis limit, on B3LYP-D4's structures and vibrations of the lowest forms that a learned potential proposed, at 25 °C. Any CCSD(T) has ωB97M-V's outer waters. All methods share their arrangements, which scatter by about 6 kJ/mol a solute, so small differences between members may be chance. Against 553 binding constants that were measured, or follow from measured constants, ωB97M-V's values with 12 outer waters were 2.5 powers of ten off on average (50% of their mean size), with a mean error of +1.8. The other methods' average misses were: PBE0-D3(BJ) 3.3, r²SCAN-D4 2.9, CCSD(T) 2.5 (on 131). Between like-charged cases that differ only in the ion or the ligand, the 2741 changes were off by 67% of their measured mean size, and 92% of the 1754 of a power of ten or more had the right sign. Within one oxidation state, the 2708 changes were off by 67% of their measured mean size, and 92% of the 1736 of a power of ten or more had the right sign. The check of ωB97M-V, whose marks were 2 powers of ten, 50% and 85%, was missed."], "members": [{"member": "chloride, as Cl⁻", "note": "[InCl₃(H₂O)₃] + Cl⁻ ⇌ [InCl₄(H₂O)₂]⁻ + H₂O.", "ωB97M-V": 1.6, "PBE0-D3(BJ)": 1.2, "r²SCAN-D4": 1.3, "CCSD(T)": 2.4}, {"member": "fluoride, as F⁻", "note": "[InF₃(H₂O)₃] + F⁻ ⇌ [InF₄(H₂O)₂]⁻ + H₂O.", "ωB97M-V": -1.4, "PBE0-D3(BJ)": -1.8, "r²SCAN-D4": -2.2}], "agreement": {"margin": 0.5, "all methods": {"on_each_member's_sign": {"agree": 2, "disagree": 0}, "on_each_pair's_order": {"agree": 1, "disagree": 0}}, "PBE0-D3(BJ) against ωB97M-V": {"on_each_member's_sign": {"agree": 2, "disagree": 0}, "on_each_pair's_order": {"agree": 1, "disagree": 0}, "mean_difference": -0.4, "mean_absolute_difference_as_percent_of_the_mean_size": 26.7, "mean_absolute_difference_in_changes_between_members_as_percent_of_their_mean_size": 0.0}, "r²SCAN-D4 against ωB97M-V": {"on_each_member's_sign": {"agree": 2, "disagree": 0}, "on_each_pair's_order": {"agree": 1, "disagree": 0}, "mean_difference": -0.55, "mean_absolute_difference_as_percent_of_the_mean_size": 36.7, "mean_absolute_difference_in_changes_between_members_as_percent_of_their_mean_size": 16.7}}}, {"quantity": "log₁₀ K of binding, with no outer waters", "methods_and_checks": ["Single points in def2-TZVPD and SMD water, with any CCSD(T) in a local approximation (DLPNO) and near its basis limit, on B3LYP-D4's structures and vibrations of the lowest forms that a learned potential proposed, at 25 °C. Each species' form was chosen by ωB97M-V, allowing for outer waters, and so needn't be its lowest without them, or in another method. Against 553 binding constants that were measured, or follow from measured constants, ωB97M-V's values with no outer waters were 9.3 powers of ten off on average (185% of their mean size), with a mean error of +9.3. The other methods' average misses were: PBE0-D3(BJ) 10.0, r²SCAN-D4 10.1, LC-ωPBE-D3(BJ) 10.4, CCSD(T) 9.1 (on 188). Between like-charged cases that differ only in the ion or the ligand, the 2741 changes were off by 121% of their measured mean size, and 93% of the 1754 of a power of ten or more had the right sign. Within one oxidation state, the 2708 changes were off by 120% of their measured mean size, and 93% of the 1736 of a power of ten or more had the right sign. The check of ωB97M-V, whose marks were 2 powers of ten, 50% and 85%, was missed."], "members": [{"member": "chloride, as Cl⁻", "note": "[InCl₃(H₂O)₃] + Cl⁻ ⇌ [InCl₄(H₂O)₂]⁻ + H₂O.", "ωB97M-V": 8.0, "PBE0-D3(BJ)": 8.5, "r²SCAN-D4": 8.3, "LC-ωPBE-D3(BJ)": 8.3, "CCSD(T)": 8.8}, {"member": "fluoride, as F⁻", "note": "[InF₃(H₂O)₄] + F⁻ ⇌ [InF₄(H₂O)₂]⁻ + 2 H₂O.", "ωB97M-V": 17.3, "PBE0-D3(BJ)": 18.2, "r²SCAN-D4": 17.6, "LC-ωPBE-D3(BJ)": 18.3, "CCSD(T)": 19.3}], "agreement": {"margin": 0.5, "all methods": {"on_each_member's_sign": {"agree": 2, "disagree": 0}, "on_each_pair's_order": {"agree": 1, "disagree": 0}}, "PBE0-D3(BJ) against ωB97M-V": {"on_each_member's_sign": {"agree": 2, "disagree": 0}, "on_each_pair's_order": {"agree": 1, "disagree": 0}, "mean_difference": 0.7, "mean_absolute_difference_as_percent_of_the_mean_size": 5.5, "mean_absolute_difference_in_changes_between_members_as_percent_of_their_mean_size": 4.3}, "r²SCAN-D4 against ωB97M-V": {"on_each_member's_sign": {"agree": 2, "disagree": 0}, "on_each_pair's_order": {"agree": 1, "disagree": 0}, "mean_difference": 0.3, "mean_absolute_difference_as_percent_of_the_mean_size": 2.4, "mean_absolute_difference_in_changes_between_members_as_percent_of_their_mean_size": 0.0}, "LC-ωPBE-D3(BJ) against ωB97M-V": {"on_each_member's_sign": {"agree": 2, "disagree": 0}, "on_each_pair's_order": {"agree": 1, "disagree": 0}, "mean_difference": 0.65, "mean_absolute_difference_as_percent_of_the_mean_size": 5.1, "mean_absolute_difference_in_changes_between_members_as_percent_of_their_mean_size": 7.5}, "CCSD(T) against ωB97M-V": {"on_each_member's_sign": {"agree": 2, "disagree": 0}, "on_each_pair's_order": {"agree": 1, "disagree": 0}, "mean_difference": 1.4, "mean_absolute_difference_as_percent_of_the_mean_size": 11.1, "mean_absolute_difference_in_changes_between_members_as_percent_of_their_mean_size": 12.9}}}, {"quantity": "the product's shortest bond from the centre to that ligand, in Å", "methods_and_checks": ["B3LYP-D4 in C-PCM water, with no outer waters. Each species' form was chosen by ωB97M-V, allowing for outer waters, and so needn't be its lowest without them, or in another method."], "members": [{"member": "chloride, as Cl⁻", "note": "In [InCl₄(H₂O)₂]⁻.", "B3LYP-D4": 2.485}, {"member": "fluoride, as F⁻", "note": "In [InF₄(H₂O)₂]⁻.", "B3LYP-D4": 2.068}]}]}